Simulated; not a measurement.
{"formula": "La6Rh3Pd", "space_group": "P2_1/m", "property": "relaxed structure and formation energy", "method": {"name": "r²SCAN", "program": "dft", "known_error": "On alloys and other crystals with few anions or none in our tests, it missed measured formation enthalpies by 0.05 eV per atom and volumes by 1.5% on average. Its competing phases and elements may have used any of our builds. Put on one zero, their energies agreed within 0.13 meV per atom in nine of ten, but about one magnetic run in fifty ended in another state."}, "notes": ["The hull is built from a list of measured and predicted phases of these elements, in the same method. Most of those were relaxed by a learned potential and then loosely by DFT, which in a few left the potential's cell as it was.", "In our tests the cohesive energies of 22 transition metals missed by 0.4 eV per atom on average, and a compound carries its elements' errors in proportion.", "The states at the Fermi level are averaged over about 0.1 eV.", "A label such as La1 counts that element's sites, in the structure's order.", "The formation energy is relative to double hcp La, fcc Rh and fcc Pd (ferromagnetic in r²SCAN, unlike the real metal; the moments lower that metal by about 10 meV per Pd atom).", "Our list of phases has no other structure of this formula, so none was compared."], "structure": {"cell": {"a": 12.061, "b": 4.185, "c": 12.397, "beta": 111.08}, "sites": [["La", "2e", 0.0517, 0.25, 0.3928], ["La", "2e", 0.2369, 0.25, 0.7698], ["La", "2e", 0.4034, 0.25, 0.5672], ["La", "2e", 0.4425, 0.25, 0.1041], ["La", "2e", 0.744, 0.25, 0.7335], ["La", "2e", 0.9044, 0.25, 0.0577], ["Rh", "2e", -0.0016, 0.25, 0.7861], ["Rh", "2e", 0.4184, 0.25, 0.3392], ["Rh", "2e", 0.6688, 0.25, 0.0568], ["Pd", "2e", 0.8072, 0.25, 0.4353]], "relaxed_in": "r²SCAN", "before_relaxation": {"source": "a calculated one from the Alexandria database", "space_group": "P2_1/m", "cell": {"a": 12.098, "b": 4.189, "c": 12.423, "beta": 111}, "sites": [["La", "2e", 0.0484, 0.25, 0.3921], ["La", "2e", 0.2389, 0.25, 0.7701], ["La", "2e", 0.4014, 0.25, 0.5655], ["La", "2e", 0.4427, 0.25, 0.1065], ["La", "2e", 0.7457, 0.25, 0.7302], ["La", "2e", 0.9018, 0.25, 0.055], ["Rh", "2e", 0.0007, 0.25, 0.7855], ["Rh", "2e", 0.4201, 0.25, 0.3401], ["Rh", "2e", 0.6672, 0.25, 0.0573], ["Pd", "2e", 0.8049, 0.25, 0.4366]]}}, "values": {"formation_energy_eV_per_atom": -0.683, "energy_above_hull_meV_per_atom": 21, "cohesive_energy_eV_per_atom": 5.08, "band_gap_eV": 0.0, "states_at_fermi_level_per_eV_per_atom": 0.76, "unenhanced_sommerfeld_coefficient_mJ_per_K2_per_mol_of_atoms": 1.78, "density_g_per_cm3": 7.1, "volume_Å3_per_atom": 29.19, "magnetic_order": "none", "dimensions_of_bonding": 3, "is_polar": false, "nearest_neighbours_Å": {"La–Rh": 2.79, "La–Pd": 3.03}, "neighbours": {"La1": "2 Rh at 2.95 Å, 3 Pd (2 at 3.03 and 1 at 3.18 Å) and 8 La at 3.89 to 4.01 Å", "La2": "3 Rh (2 at 2.92 and 1 at 2.96 Å), 2 Pd at 3.19 Å and 6 La at 3.74 to 3.99 Å", "La3": "3 Rh (1 at 2.90 and 2 at 2.92 Å), 2 Pd at 3.28 Å and 9 La at 3.74 to 4.18 Å", "La4": "4 Rh (2 at 2.87, 1 at 2.99 and 1 at 3.03 Å) and 9 La at 3.94 to 4.18 Å", "La5": "3 Rh (2 at 2.79 and 1 at 2.90 Å) and 4 La (1 at 3.78, 1 at 3.88 and 2 at 3.96 Å)", "La6": "3 Rh (2 at 2.81 and 1 at 2.84 Å) and 6 La at 3.76 to 3.89 Å", "Rh1, Rh2 and Rh3": "6 La at 2.79 to 3.03 Å [octahedron, angles 83 to 108°]", "Pd": "7 La at 3.03 to 3.28 Å"}, "lowest_mixture_of_other_formulas": [{"formula": "La5Rh3", "space_group": "P-1", "share_of_atoms": 0.8, "formation_energy_eV_per_atom": -0.67, "structure_is_from": "Alexandria"}, {"formula": "LaPd", "space_group": "Cmcm", "share_of_atoms": 0.2, "formation_energy_eV_per_atom": -0.844, "structure_is_from": "the Materials Project"}], "energy_above_that_mixture_meV_per_atom": 21}, "notes_on_the_results": {"notes": ["DFT reaches this structure both by itself and after a learned potential has taken the relaxation's first steps. No distortion of lower symmetry was looked for, except any that an order of spins or orbitals brings, so the crystal may be unstable against one.", "No lower state came from starting with parallel or opposed spins."]}, "run_times": {"relaxation_and_ground_state": ["The learned potential PET-MAD, first guess at the structure, which DFT may not use (20 atoms): 11 s on 4 vCPUs (Intel Xeon).", "r²SCAN single point, 15 runs (20 atoms): from 23 s (60 k-points, light settings) to 3.1 min (60 k-points, spin-polarised, light settings) on 4 vCPUs, summing to 26 min.", "r²SCAN relaxation, 2 runs (20 atoms): 1.8 min (32 k-points, 4 steps) and 2.5 min (72 k-points, 6 steps) on 4 vCPUs (Intel Xeon).", "r²SCAN single point with band energies (20 atoms, 84 k-points, bands at 148 k-points): 2.6 min on 4 vCPUs (AMD EPYC 9R45).", "Together these used 2.2 vCPU-hours."]}}